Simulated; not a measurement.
{"formula": "TbMoO4F", "space_group": "P2_1/c", "property": "surface energy and band edges", "of": {"face": "(0 1 0)", "termination": "O, with O at 1.51 Å beneath it as cut"}, "method": {"name": "r²SCAN on a slab, with HSE06 for the band edges that are marked so", "program": "our DFT code", "known_error": "In our tests on ten faces, ionisation energies were on average 0.4 eV off in HSE06 and 0.8 in r²SCAN, and up to 1.1 and 1.7 too low (MgO), and seven faces' affinities 0.3 and 0.4 eV off on average, and up to 0.9 and 1.2; the surface energy is untested."}, "notes": ["The band edges are the crystal's own, and leave out the face's states in the gap.", "The cut isn't flat, but goes round some atoms.", "The cut breaks 6.2 Tb–O (2.31 Å) bonds per nm², for the two new faces together.", "The band edges leave out the 4f levels of Tb, which may really lie in the gap and set the ionisation energy or the affinity.", "The slab is bare and stoichiometric. A learned potential (PET-OMat) chose its cut and starting positions, from which r²SCAN relaxed it, with its middle held. A reconstruction may have been missed.", "The remaining notes are on the crystal's structure and ground state.", "Tb is calculated as trivalent, with its 4f electrons held in the core, so their moment and levels are left out. Its PAW file is pslibrary's, regenerated with an added f projector that was set by agreement with VASP.", "Tb's filled 4f level can really lie above the anions' bands, and narrow the gap greatly.", "The gap in r²SCAN is usually too narrow, unless a real 4f level lies inside it."], "structure": {"cell": {"a": 5.217, "b": 12.321, "c": 6.674, "beta": 113.07}, "sites": [["Tb", "4e", 0.1386, 0.0516, 0.3], ["Mo", "4e", 0.422, 0.1432, 0.8706], ["O", "4e", 0.1931, 0.0657, 0.9614], ["O", "4e", 0.264, 0.6535, 0.4079], ["O", "4e", 0.3079, 0.2242, 0.2935], ["O", "4e", 0.495, 0.0693, 0.6644], ["F", "4e", 0.0453, 0.5987, 0.9622]], "relaxed_in": "r²SCAN", "starting_structure": "a calculated one from the Materials Project", "slab": {"atoms": 56, "thickness_A": 24.6, "surface_cell": {"a": 5.22, "b": 6.67, "gamma": 67.0}}}, "values": {"surface_energy_J_per_m2": 0.5, "ionisation_energy_eV": 9.16, "electron_affinity_eV": 4.97, "ionisation_energy_hse06_eV": 9.95, "electron_affinity_hse06_eV": 4.67, "gap_at_face_eV": 4.0, "filled_surface_states_above_valence_top_eV": 0.19, "tensile_surface_stress_averaged_over_directions_N_per_m": 0.7, "outer_atoms_move_out_from_slab_middle_A": {"O": -0.09}}, "ground_state": {"method": "r²SCAN", "program": "our DFT code", "energy_above_hull_meV_per_atom": 0, "magnetic_order_without_4f_moments": "none"}, "run_times": {"this_property": ["The learned potential PET-OMat, first guess at the structure, which DFT may not use (28 atoms): 10 s on 4 vCPUs (AMD EPYC).", "The learned potential PET-OMat, screening and relaxations of candidate slabs, 4 runs: from 1.7 min (at most 128 atoms, 1 face) to 11 min (at most 128 atoms, 12 faces) on 16 vCPUs (Intel Xeon), summing to 23 min.", "Our DFT code, r²SCAN relaxation in a fixed cell, 6 runs (cell with vacuum): from 18 s (28 atoms, 12 k-points, 6 steps) to 3.4 min (168 atoms, 4 k-points, 7 steps) on 16 vCPUs, summing to 8.0 min.", "Our DFT code, r²SCAN single point, 7 runs (cell with vacuum): from 16 s (56 atoms, 3 k-points) to 3.7 min (168 atoms, 6 k-points) on 16 vCPUs, summing to 7.8 min.", "Our DFT code, r²SCAN single point, 5 runs (28 atoms): from 29 s (12 k-points, cell with vacuum) to 51 s (48 k-points) on 4 vCPUs (Intel Xeon), summing to 3.2 min.", "Our DFT code, r²SCAN single point with band energies, 3 runs (cell with vacuum): from 71 s (56 atoms, 12 k-points, bands at 29 k-points) to 4.0 min (168 atoms, 6 k-points, bands at 12 k-points) on 16 vCPUs (Intel Xeon), summing to 6.5 min.", "Our DFT code, r²SCAN single point with band energies, 2 runs (28 atoms, bands at 1 k-point): 16 s (12 k-points) and 37 s (24 k-points) on 4 vCPUs (Intel Xeon).", "Our DFT code, HSE06 single point with band energies (28 atoms, 12 k-points, bands at 3 k-points): 76 s on 16 vCPUs (AMD EPYC).", "Our DFT code, HSE06 single point (112 atoms, 2 k-points, cell with vacuum): 51 min on 32 vCPUs (Intel Xeon).", "Our DFT code, HSE06 single point, 2 runs (cell with vacuum): 7.1 min (28 atoms, 6 k-points) and 21 min (56 atoms, 3 k-points) on 16 vCPUs (Intel Xeon).", "Together these used 47 vCPU-hours.", "These runs were for 3 cuts of its faces together."]}}